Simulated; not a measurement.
{"material": "OsO₂ on SiGe(110)", "family": "metallic compounds on silicon and germanium", "design": {"semiconductor": "SiGe", "face": "(110)", "contact": "OsO2"}, "name": "OsO₂ on SiGe(110)", "semiconductor": "SiGe", "semiconductor_face": "(110)", "contact": "OsO2", "contact_structure": "relaxed from COD 9007542", "contact_space_group": "P4_2/mnm", "spin": "none, so any magnetic order is left out", "terminating_element": null, "segregated_element": null, "method": "Periodic cells of alternating semiconductor and contact, each with two interfaces and its own orientation of the contact, which takes the strain. The learned potential PET-MAD chose each cell's endings and arrangement. Our DFT code then relaxed all but the semiconductor's middle in r²SCAN (PAW, 480 eV). A barrier joins r²SCAN's Fermi level to the bulk's HSE06 band edges through the electrostatic potential in that middle, with spin–orbit coupling in the valence edge. It and the interface energy are means of the cell's two interfaces. The interface energy is against the bulk semiconductor and the strained contact, whose strain energy is the learned potential's, at the chemical potentials given, which are in the middle of any range that is left free, and against the pure element for any added atoms. That with no reservoir has each cell at the potentials that favour it least, of those that the two crystals allow. A relaxation has settled once its forces are under 0.12 eV/Å and the next step promises under 0.03 eV, or once they are under 0.35 eV/Å and two steps have gained under 0.03 eV.", "check_against_measurements": {"summary": "This method failed its comparison with measurements on such contacts. Against published barriers of 12 compound contacts on Si and Ge, half of them sputtered nitrides and most with one reading, it was 0.30 eV off (root mean square). The difference between two contacts was 0.36 eV off, which is worse than the 0.26 eV of predicting none, and had the right sign in only 7 of 18 pairs that differ by 0.2 eV or more. Three of the nitrides, including the worst miss, had an amorphous layer at the interface, which the calculation lacks, but it fails without them too. SiGe and interface energies are unchecked. So these values are this method's, and aren't known to be a real contact's.", "properties": {}}, "notes": ["every interface is clean and at 0 K; the search lets the outer 3 to 4 Å of each crystal mix, which for a reactive metal can take up most or all of the contact, as that may be only 11 Å thick", "the search is short and can miss the lowest arrangement, and the barriers have no image lowering or band bending", "the k-mesh is shifted to leave out the zone's centre, so states at a band's very edge aren't sampled; a negative barrier means that the Fermi level lies in the band, and its size is rough", "VASP supplied the band edges' small steps from the k-mesh to the true extrema, and the spin–orbit shift", "SiGe is an ordered crystal, which stands for the alloy with equal parts"], "caution": "Some of these results are doubtful; see the notes after them.", "electron_barrier_eV": 0.68, "hole_barrier_eV": 0.36, "hse06_band_gap_eV": 1.03, "interface_energy_J_per_m2": -4.28, "interface_energy_with_no_reservoir_J_per_m2": -2.96, "values_are": "means over the cells", "cells_without_a_result": 0, "barrier_standard_error_eV": 0.14, "barrier_standard_error_is": "from the 0.14 eV by which such a contact's cells usually scatter", "chemical_potentials_against_the_elements_eV": {"Si": 0.01, "Ge": 0.01, "Os": -1.58, "O": -0.78}, "cells": [{"contact_face": "(100)", "contact_strains_percent": [1.4, 0.3], "area_angstrom2": 43.5, "formula": "Ge22O39Os15Si27", "electron_barrier_eV": 0.68, "hole_barrier_eV": 0.36, "interface_energy_J_per_m2": -4.28, "rough_electron_barriers_at_the_semiconductors_upper_and_lower_faces_from_the_field_in_its_middle_eV": [0.61, 0.74], "k_mesh": [6, 4, 1], "largest_force_eV_per_angstrom": 0.111, "relaxation_settled": true, "thickest_mixed_layer_angstrom": 2.4, "contact_atoms": 54, "contact_atoms_over_3.6_angstrom_from_the_semiconductors": 21, "structure_from_the_learned_potential": {"lattice_angstrom": [[0.0, 5.545, 0.0], [-7.841, 0.0, 0.0], [0.423, -0.095, 36.661]], "species": ["O", "O", "O", "O", "O", "O", "Os", "Os", "Os", "O", "O", "O", "O", "O", "Si", "O", "Si", "O", "Si", "Ge", "O", "Si", "Ge", "Si", "Ge", "Si", "Ge", "Si", "Si", "Ge", "Ge", "Si", "Si", "Ge", "Ge", "Si", "Si", "Ge", "Ge", "Si", "Si", "Ge", "Ge", "Si", "Si", "Ge", "Ge", "Si", "Si", "Ge", "Ge", "Si", "Si", "Ge", "Ge", "Si", "Ge", "Ge", "Si", "Ge", "Si", "Si", "Ge", "O", "O", "Si", "O", "O", "Si", "Si", "O", "O", "O", "Os", "Os", "Os", "O", "O", "O", "O", "O", "O", "Os", "Os", "Os", "O", "O", "O", "O", "O", "O", "Os", "Os", "Os", "O", "O", "O", "O", "O", "O", "Os", "Os", "Os"], "cartesian_positions_angstrom": [[-3.014, 5.5, -15.229], [-0.396, 1.815, -15.178], [-5.686, 3.679, -15.178], [-3.004, 2.742, -14.711], [-5.664, 0.878, -14.661], [-0.434, 4.594, -14.58], [-3.776, 1.093, -13.916], [-6.461, 4.798, -13.799], [-1.252, 2.891, -13.793], [-2.057, 1.318, -13.098], [-4.549, 4.945, -13.071], [-7.198, 3.068, -12.785], [-4.658, 2.4, -12.457], [-2.217, 3.844, -12.331], [-3.792, 3.842, -12.134], [-7.001, 0.516, -12.041], [-6.254, 2.073, -11.896], [-4.216, 4.268, -10.642], [-7.75, 0.346, -10.404], [-2.07, 1.5, -10.191], [-7.806, 4.403, -9.766], [-3.926, 5.575, -9.658], [-5.856, 1.51, -9.625], [-2.026, 2.641, -8.001], [-0.051, 4.001, -7.943], [-5.826, 2.845, -7.733], [-3.855, 4.198, -7.71], [-3.886, 0.034, -5.812], [-0.022, -0.021, -5.976], [-5.885, 1.361, -5.86], [-1.942, 1.415, -5.91], [-1.96, 2.772, -3.921], [-5.881, 2.772, -3.921], [-3.921, 4.158, -3.921], [0.0, 4.158, -3.921], [0.0, 0.0, -1.96], [-3.921, 0.0, -1.96], [-1.96, 1.386, -1.96], [-5.881, 1.386, -1.96], [-5.881, 2.772, 0.0], [-1.96, 2.772, 0.0], [0.0, 4.158, 0.0], [-3.921, 4.158, 0.0], [-3.921, 0.0, 1.96], [0.0, 0.0, 1.96], [-5.881, 1.386, 1.96], [-1.96, 1.386, 1.96], [-1.96, 2.772, 3.921], [-5.881, 2.772, 3.921], [-3.921, 4.158, 3.921], [0.0, 4.158, 3.921], [0.005, -0.015, 5.898], [-3.933, -0.004, 5.892], [-1.961, 1.379, 5.875], [-5.883, 1.396, 5.911], [-1.986, 2.791, 7.822], [-7.836, 4.125, 7.848], [-3.934, 4.165, 7.853], [-5.87, 2.74, 7.933], [-1.989, 1.372, 9.678], [-0.042, 0.053, 9.74], [-3.88, 5.489, 9.864], [-5.851, 1.313, 9.871], [-0.218, 4.682, 11.106], [-3.798, 4.425, 11.108], [-6.044, 1.94, 12.174], [-7.631, 1.814, 12.532], [-5.27, 3.335, 12.67], [-0.541, 4.916, 12.683], [-3.576, 4.072, 12.707], [-2.208, 5.318, 12.74], [-5.277, 0.738, 13.006], [-2.609, 2.775, 13.051], [-6.324, 4.686, 13.911], [-3.347, 1.057, 13.942], [-0.664, 2.971, 13.978], [-4.07, 4.678, 14.344], [-1.607, 1.279, 14.807], [-6.834, 3.08, 14.92], [-4.22, 2.111, 15.304], [-6.898, 0.33, 15.341], [-1.573, 4.027, 15.36], [-0.824, 0.128, 16.208], [-6.001, 1.911, 16.212], [-3.384, 3.732, 16.149], [-5.188, 3.561, 17.015], [-2.637, 5.406, 17.017], [-7.822, 1.726, 17.069], [-7.85, 4.507, 17.557], [-5.208, 0.773, 17.554], [-2.616, 2.652, 17.568], [-6.026, 4.7, 18.394], [-3.413, 1.009, 18.405], [-0.807, 2.871, 18.414], [-6.84, 3.082, 19.25], [-4.231, 4.93, 19.246], [-1.601, 1.231, 19.258], [-6.825, 0.297, 19.777], [-4.23, 2.156, 19.774], [-1.61, 4.009, 19.774], [-0.781, 0.077, 20.637], [-6.036, 1.941, 20.625], [-3.428, 3.796, 20.606]]}, "structure_relaxed_in_r2scan": {"lattice_angstrom": [[0.0, 5.545, 0.0], [-7.841, 0.0, 0.0], [0.401, -0.079, 36.573]], "species": ["O", "O", "O", "O", "O", "O", "Os", "Os", "Os", "O", "O", "O", "O", "O", "Si", "O", "Si", "O", "Si", "Ge", "O", "Si", "Ge", "Si", "Ge", "Si", "Ge", "Si", "Si", "Ge", "Ge", "Si", "Si", "Ge", "Ge", "Si", "Si", "Ge", "Ge", "Si", "Si", "Ge", "Ge", "Si", "Si", "Ge", "Ge", "Si", "Si", "Ge", "Ge", "Si", "Si", "Ge", "Ge", "Si", "Ge", "Ge", "Si", "Ge", "Si", "Si", "Ge", "O", "O", "Si", "O", "O", "Si", "Si", "O", "O", "O", "Os", "Os", "Os", "O", "O", "O", "O", "O", "O", "Os", "Os", "Os", "O", "O", "O", "O", "O", "O", "Os", "Os", "Os", "O", "O", "O", "O", "O", "O", "Os", "Os", "Os"], "cartesian_positions_angstrom": [[-2.992, 5.462, -15.164], [-0.387, 1.786, -15.115], [-5.67, 3.661, -15.133], [-2.979, 2.702, -14.685], [-5.656, 0.869, -14.634], [-0.413, 4.578, -14.56], [-3.762, 1.07, -13.889], [-6.452, 4.782, -13.78], [-1.255, 2.871, -13.762], [-2.072, 1.31, -12.992], [-4.571, 4.963, -13.03], [-7.228, 3.079, -12.762], [-4.69, 2.401, -12.458], [-2.242, 3.858, -12.35], [-3.816, 3.836, -12.118], [-7.011, 0.518, -12.019], [-6.276, 2.08, -11.88], [-4.237, 4.24, -10.62], [-7.745, 0.332, -10.366], [-2.08, 1.442, -10.188], [-7.803, 4.381, -9.75], [-3.95, 5.556, -9.652], [-5.854, 1.52, -9.613], [-2.039, 2.638, -8.013], [-0.062, 3.975, -7.918], [-5.819, 2.857, -7.716], [-3.852, 4.204, -7.7], [-3.883, 0.04, -5.804], [-0.031, -0.016, -5.978], [-5.891, 1.36, -5.86], [-1.947, 1.424, -5.91], [-1.96, 2.772, -3.921], [-5.881, 2.772, -3.921], [-3.921, 4.158, -3.921], [0.0, 4.158, -3.921], [0.0, 0.0, -1.96], [-3.921, 0.0, -1.96], [-1.96, 1.386, -1.96], [-5.881, 1.386, -1.96], [-5.881, 2.772, 0.0], [-1.96, 2.772, 0.0], [0.0, 4.158, 0.0], [-3.921, 4.158, 0.0], [-3.921, 0.0, 1.96], [0.0, 0.0, 1.96], [-5.881, 1.386, 1.96], [-1.96, 1.386, 1.96], [-1.96, 2.772, 3.921], [-5.881, 2.772, 3.921], [-3.921, 4.158, 3.921], [0.0, 4.158, 3.921], [0.015, -0.017, 5.899], [-3.931, 0.0, 5.889], [-1.955, 1.363, 5.865], [-5.881, 1.401, 5.908], [-1.979, 2.773, 7.82], [-7.84, 4.128, 7.852], [-3.915, 4.162, 7.838], [-5.86, 2.745, 7.922], [-1.988, 1.365, 9.694], [-0.034, 0.056, 9.747], [-3.873, 5.467, 9.859], [-5.837, 1.314, 9.866], [-0.207, 4.686, 11.105], [-3.77, 4.406, 11.099], [-6.04, 1.959, 12.154], [-7.621, 1.845, 12.529], [-5.248, 3.341, 12.664], [-0.53, 4.927, 12.69], [-3.558, 4.073, 12.717], [-2.211, 5.337, 12.726], [-5.276, 0.755, 12.994], [-2.581, 2.779, 13.066], [-6.307, 4.693, 13.911], [-3.357, 1.072, 13.914], [-0.664, 2.984, 13.993], [-4.054, 4.681, 14.33], [-1.601, 1.284, 14.788], [-6.829, 3.093, 14.892], [-4.209, 2.097, 15.292], [-6.912, 0.347, 15.314], [-1.582, 4.026, 15.36], [-0.83, 0.133, 16.181], [-6.0, 1.903, 16.186], [-3.381, 3.727, 16.16], [-5.192, 3.554, 17.0], [-2.647, 5.415, 16.998], [-7.822, 1.728, 17.047], [-7.854, 4.5, 17.512], [-5.212, 0.761, 17.514], [-2.615, 2.641, 17.548], [-6.04, 4.695, 18.358], [-3.426, 1.004, 18.381], [-0.817, 2.865, 18.382], [-6.858, 3.085, 19.227], [-4.249, 4.931, 19.224], [-1.617, 1.233, 19.246], [-6.843, 0.3, 19.728], [-4.252, 2.16, 19.728], [-1.631, 4.012, 19.726], [-0.795, 0.069, 20.602], [-6.057, 1.94, 20.586], [-3.444, 3.786, 20.573]]}}], "notes_on_the_results": {"notes": ["in its cell the two crystals have mixed, so the interface isn't abrupt: the barrier there is that of the mixed layer found, and not of the contact's own crystal and face, and the interface energy includes the heat of that reaction, as far as this thin cell and short search let it go", "the search could add or remove atoms at the chemical potentials given, as if from a reservoir, and the interface energy includes what that gained; had the two crystals been their only source, with pure elements left over, the same cells would give −2.96 J/m², or less if those elements reacted in turn"]}, "run_times": ["structure search with the learned potential PET-MAD (103 atoms): 642 s on 16 vCPUs (AMD EPYC).", "r²SCAN relaxation in our DFT code (103 atoms): 83 s on 16 vCPUs (AMD EPYC).", "r²SCAN single point in our DFT code (103 atoms): 257 s on 16 vCPUs (AMD EPYC)."]}